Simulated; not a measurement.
{"formula": "ZnO", "space_group": "P6_3mc", "property": "a dopant's or impurity's charge states, levels and formation energy", "of": {"defect": "interstitial Mg"}, "series": ["Guests between the atoms in ZnO (P6_3mc)", "Mg between the atoms in different crystals"], "results": {"r²SCAN": {"method": {"name": "r²SCAN supercell at one k-point, searched from several starting structures in PBEsol, corrected for its size, and set against HSE06's band edges, with the energies of the states that are stable or nearly so from a larger supercell of 140 atoms", "program": "VASP 6.6.1 for the supercells and the alignment of the band edges, and our DFT code for the host's permittivities, gap in HSE06 and competing phases, with our own scripts for the search, the relaxations and the size correction", "known_error": "As it's run here, against 10 measured levels of interstitials (all in Si or Ge), this method was 0.08 eV off on average, or 7% of the gap (18% at worst), where guessing mid-gap is 27% off. Any that it didn't find in the gap (2) count as at its edge. That passed our mark. The tests of the method as it's run here weren't blind: the calculation, and our rules for which values count, were refined after results on those cases had been seen, though nothing was fitted to them. Formation energies were checked only for 8 interstitial 3d metals in Si, and were 0.43 eV (16%) from measured ones on average, and mostly too low.", "formation_energies": "They are VASP's, all lowered by 0.07 eV, which is our DFT code's difference from it on single points at a charge of +2, each with its own elements. That is because VASP's PAW files here are lighter."}, "values": {"host_band_gap_in_HSE06_eV": 2.54, "stable_charges": [2, 1, 0], "further_charges_may_be_stable": true, "transition_levels": [{"charges": "+2/+1", "rests_on": "a hydrogen-like model with r²SCAN's band mass", "above_valence_band_eV": 2.41, "below_conduction_band_eV": 0.13, "kind": "shallow donor"}, {"charges": "+1/0", "rests_on": "a hydrogen-like model with r²SCAN's band mass", "above_valence_band_eV": 2.51, "below_conduction_band_eV": 0.03, "kind": "shallow donor"}], "formation_energy_with_fermi_level_at_valence_band_top_eV": {"+2": -1.78, "+1": 0.63, "0": 3.14}, "formation_energy_with_fermi_level_in_mid_gap_eV": 0.76, "growth_for_these_energies": {"favours_the_defect": "most", "chemical_potentials_from_elements_at_0_K_eV": {"Mg": -2.66}, "in_equilibrium_with": ["elemental Zn", "solid MgO from the Materials Project"]}}, "bader_charges": {"method": "Bader's partition of r²SCAN's density in our DFT code, on VASP's structures and spins, in units of e. They are usually much smaller than formal charges.", "by_the_cell's_charge": {"+2": {"guest": 1.74, "nearest_neighbours": [{"element": "O", "count": 5, "mean_charge": -1.35, "in_the_perfect_crystal": -1.29}]}}}, "second_code": {"method": "Our DFT code repeated the stable states in r²SCAN as single points on VASP's structures and spins, with its own PAW files and its own energies of the elements. It then searched each for a lower electronic state, with the spin free and the atoms held. The structures, the band edges, any change in a larger supercell and any hydrogen-like estimate are taken from the first calculation, so those aren't checked.", "formation_energy_from_the_elements_in_mid_gap": {"VASP_eV": -1.84, "dft_eV": -1.91, "difference_as_percent": -3.8}, "search_by_charge": {"+2": "It found no state more than 0.05 eV lower."}}}, "HSE06": {"method": {"name": "HSE06 supercell at one k-point, with the atoms relaxed from where r²SCAN left them after a search in PBEsol, and corrected for its size, with r²SCAN's changes of energy in a larger supercell of 140 atoms", "program": "Our DFT code, after the semilocal runs in VASP 6.6.1, with our own scripts for the search, the relaxations and the size correction", "known_error": "As it's run here, against 9 measured levels of interstitials (all in Si or Ge), this method was 0.13 eV off on average, or 12% of the gap (28% at worst), where guessing mid-gap is 26% off. Any that it didn't find in the gap (2) count as at its edge. That missed our pass mark, since it lacked over a fifth of the levels. It gave no value for 1 more. The tests of the method as it's run here weren't blind: the calculation, and our rules for which values count, were refined after results on those cases had been seen, though nothing was fitted to them."}, "values": {"host_band_gap_eV": 2.54, "stable_charges": [2, 1, 0], "further_charges_may_be_stable": true, "transition_levels": [{"charges": "+2/+1", "rests_on": "a hydrogen-like model with r²SCAN's band mass", "above_valence_band_eV": 2.41, "below_conduction_band_eV": 0.13, "kind": "shallow donor"}, {"charges": "+1/0", "rests_on": "a hydrogen-like model with r²SCAN's band mass", "above_valence_band_eV": 2.51, "below_conduction_band_eV": 0.03, "kind": "shallow donor"}]}}, "DD-RSH-CAM": {"method": {"name": "DD-RSH-CAM supercell at one k-point, with the atoms relaxed from where r²SCAN left them after a search in PBEsol, and corrected for its size, with r²SCAN's changes of energy in a larger supercell of 140 atoms", "program": "Our DFT code, after the semilocal runs in VASP 6.6.1, with our own scripts for the search, the relaxations and the size correction", "known_error": "As it's run here, against 9 measured levels of interstitials (all in Si or Ge), this method was 0.23 eV off on average, or 20% of the gap (54% at worst), and mostly too high, where guessing mid-gap is 26% off. Any that it didn't find in the gap (2) count as at its edge. That missed our pass mark, since it lacked over a fifth of the levels. It gave no value for 1 more. The tests of the method as it's run here weren't blind: the calculation, and our rules for which values count, were refined after results on those cases had been seen, though nothing was fitted to them."}, "values": {"host_band_gap_eV": 3.94, "stable_charges": [2, 1, 0], "further_charges_may_be_stable": true, "transition_levels": [{"charges": "+2/+1", "rests_on": "a hydrogen-like model with r²SCAN's band mass", "above_valence_band_eV": 3.81, "below_conduction_band_eV": 0.13, "kind": "shallow donor"}, {"charges": "+1/0", "rests_on": "a hydrogen-like model with r²SCAN's band mass", "above_valence_band_eV": 3.91, "below_conduction_band_eV": 0.03, "kind": "shallow donor"}]}}}, "agreement": "The functionals r²SCAN, HSE06 and DD-RSH-CAM agree that this defect can turn positive (a donor level), and that it is stable at a charge of +2, +1 and 0. A level counts here however deep it is, and needn't dope the crystal. Further charges may be stable in each. Of the levels that can be compared, (+2/+1) differs most: r²SCAN, HSE06 and DD-RSH-CAM make it shallow by the same hydrogen-like model, and differ by 2% of the gap. These results aren't independent: the hybrids start from r²SCAN's structures and spins, or from each other's, and try no other charge, and r²SCAN takes HSE06's band edges.", "formation_energy_from_the_elements_in_mid_gap": {"about": "The guest comes from its element at 0 K, and any atom that it replaces returns to its own, so no compound limits their chemical potentials. The Fermi level is in the middle of HSE06's gap, and each method has its own lowest charge there. The elements have r²SCAN's structures and magnetic orders in each method, but for weak moments and moves worth under 0.05 eV, and any change that r²SCAN found in a larger supercell is added in each. Unless it's noted otherwise, the r²SCAN and rev-vdW-DF2 values are VASP's, shifted by our DFT code's difference from it on single points in r²SCAN. The HSE06 value comes from the same code and supercells as its levels, with no dispersion forces. The rev-vdW-DF2 value comes from single points in VASP on r²SCAN's structures and spins, at each charge within 0.5 eV of the lowest in r²SCAN. HSE06's and rev-vdW-DF2's formation energies haven't been checked against measurements.", "r²SCAN": {"program": "VASP, shifted towards our DFT code", "charge": 2, "energy_eV": -1.91}, "HSE06": {"program": "our DFT code", "charge": 2, "energy_eV": -1.62, "by_charge_with_fermi_level_at_valence_band_top_eV": {"+2": -4.16}}, "rev-vdW-DF2": {"program": "VASP, shifted towards our DFT code", "charge": 2, "energy_eV": -1.79}, "agreement": {"on_the_sign": "they agree", "spread_eV": 0.29, "spread_as_percent_of_the_mean_size": 16}}, "explaining_quantities": {"about": "These are for the first supercell, and the charges that came out stable, except those whose energy is only an estimate. Each functional relaxes from the last one's structure, and stops once it's predicted to gain under 8 meV more (16 in r²SCAN, after its first step), so distances may be a few hundredths of an Å off its own minimum, or still the last one's. One k-point can split bonds that should be equal, by as much as 6% for a soft centre in a narrow gap, and so a splitting of that size doesn't show a real distortion. A guest's move off its site may be false too. Orbitals are Kohn–Sham ones at the supercell's one k-point, which misses the band edges, and count from that functional's own valence-band top with no correction for the cell's charge, so they aren't transition levels. The nearest atoms needn't all be bonded.", "host_band_edges_on_r²SCAN's_structure_with_the_mean_potentials_aligned": {"r²SCAN": {"valence_band_top_eV": 0.0, "conduction_band_bottom_eV": 1.23}, "HSE06": {"valence_band_top_eV": -0.91, "conduction_band_bottom_eV": 1.63}}, "host_static_permittivity_in_r²SCAN_principal_values": [8.8, 8.8, 9.7], "r²SCAN": {"moments_and_shares": "within VASP's atomic spheres", "by_charge": {"+2": {"nearest_atoms_Å": {"O": [1.93, 2.09, 2.09, 2.17, 2.18]}, "largest_move_of_a_host_atom_Å": 0.88, "the_cell's_moment_μB": 0, "highest_filled_orbital": {"eV": -0.2, "percent_on_the_guest": 0}, "lowest_empty_orbital": {"eV": 1.97, "percent_on_the_guest": 0}}}}, "HSE06": {"moments_and_shares": "Hirshfeld's and Voronoi's, in our DFT code", "by_charge": {"+2": {"nearest_atoms_Å": {"O": [1.93, 2.1, 2.1, 2.18, 2.19]}, "largest_move_of_a_host_atom_Å": 0.87, "the_cell's_moment_μB": 0, "highest_filled_orbital": {"eV": -0.23, "percent_on_the_guest": 0}, "lowest_empty_orbital": {"eV": 3.25, "percent_on_the_guest": 1}}}}, "DD-RSH-CAM": {"moments_and_shares": "Hirshfeld's and Voronoi's, in our DFT code", "by_charge": {"+2": {"nearest_atoms_Å": {"O": [1.91, 2.08, 2.08, 2.18, 2.18]}, "largest_move_of_a_host_atom_Å": 0.89, "the_cell's_moment_μB": 0, "highest_filled_orbital": {"eV": -0.25, "percent_on_the_guest": 0}, "lowest_empty_orbital": {"eV": 4.65, "percent_on_the_guest": 1}}}}}, "structure": {"host": {"relaxed_in": "r²SCAN", "relaxed_by": "our DFT code", "cell": {"a": 3.235, "c": 5.212}, "sites": [["Zn", "2b", "1/3", "2/3", 0], ["O", "2b", "1/3", "2/3", 0.3796]], "starting_structure": "a measured one from the Crystallography Open Database"}, "defect_in_r²SCAN": {"supercell_vectors_Å": [[9.706, 0.0, 0.0], [4.853, 8.406, 0.0], [0.0, 0.0, 10.423]], "the_16_nearest_atoms_from_the_guest_by_charge_Å": {"+2": [["O", 1.33, 0.77, 1.17], ["O", -1.69, 0.76, 0.96], ["O", -0.19, -1.84, 0.96], ["O", -0.25, 1.59, -1.46], ["O", 1.26, -1.01, -1.46], ["Zn", -0.31, -2.24, -1.06], ["Zn", -2.1, 0.85, -1.05], ["Zn", 1.56, 0.9, -1.78], ["O", -1.82, -1.05, -1.48], ["Zn", -0.19, 1.87, 1.89], ["Zn", 1.53, -1.1, 1.89], ["Zn", -1.91, -1.1, 1.75], ["Zn", -0.24, 3.55, -0.9], ["Zn", 2.96, -1.99, -0.91], ["O", -0.21, 3.61, 1.06], ["O", 3.02, -1.99, 1.06]]}}}, "notes": {"on all the methods": ["Charges from +2 to 0 were calculated, in a supercell of 72 atoms whose images lie 9.7 Å apart. There, at one mean-value k-point, away from Γ, VASP relaxed eleven defect structures with PBEsol, and then, with r²SCAN, the best at each charge that the defect held. A relaxation stops, often at its first step in the second functional, once it is predicted to gain under 4 meV more in the first or 8 meV in the second (16 after its first step), and that gain is counted. One that runs out of steps may have up to 50 meV left. The size correction (after Kumagai and Oba) uses a static permittivity of 8.8 to 9.7 by axis. Of the structures in PBEsol, 4 began from random places, at a charge of +2. Where PBEsol left other forms near the best there, the lowest few were relaxed in r²SCAN too. That stage found no clearly lower state that is counted. Since the first supercell's size can decide between close structures, one more of them, at a charge of +2, was relaxed in r²SCAN in a larger one too. No clearly lower state came of that.", "No run was made at a negative charge, since the search stops where PBEsol shows no level of the defect's own for more electrons, so such a state isn't ruled out.", "Only its likeliest places and some random ones were calculated, so a lower one may have been missed.", "A guest that takes a host atom's site, and leaves that atom between the others, can count as this defect too, but the search often misses such forms. The values aren't compared with those of the two as separate defects, which may cost less.", "Only the nearest neighbours are listed, so longer bonds may be left out.", "Every value leaves out spin–orbit coupling, which in r²SCAN narrows the host's gap by 0.02 eV (2%).", "The host was relaxed with its symmetry kept. On a coarser k-mesh that both codes took, VASP's gap with the supercell's PAW files differs from our DFT code's in HSE06 by −0.058 eV (−2.3%), and in DD-RSH-CAM by −0.083 eV (−2.1%). The conduction-band bottom is set by our DFT code's gap, so depths below it from VASP's cells would change by as much against VASP's own.", "DD-RSH-CAM's share of exact exchange comes from the electronic permittivity in r²SCAN, and wasn't made self-consistent. Fitted to the screening in the random-phase approximation on r²SCAN's bands, its inverse range is 1.40 Å⁻¹.", "The search can still miss a lower structure. In 91 settled defects of a random sample, twelve further random starting structures at each charge that they held lowered the least energy at some Fermi level by over 0.1 eV in 11, in r²SCAN's first supercell. The median of those falls was 0.4 eV (17% of the gap), and the largest 1.9 eV. Counting unstable charges too, 27 of 424 states fell by over 0.1 eV. This record's values include no such further random structures.", "To scale any error here, 0.1 eV is 3.9% of this crystal's gap in HSE06. The tests and other runs of ours that the methods' notes cite mostly used earlier builds of the programs."], "on r²SCAN": ["Aligned by the mean electrostatic potential, HSE06's valence-band top lies 0.92 eV below r²SCAN's, and its conduction-band bottom 0.40 eV above r²SCAN's, whose gap is 1.23 eV with the supercell's settings. Unless it is said below, a deep level stays put while those edges move, so its depth changes by that edge's shift.", "With r²SCAN, VASP also relaxed the states that are stable or nearly so in a larger supercell, of 140 atoms whose images lie 12.4 Å apart, and corrected them likewise. That changed their energies by −0.15 eV at +2. The results include those changes, while the structures are the first cell's. Any other charge takes the change of the nearest one that was repeated. Counting from the valence-band top, the first cell alone gave (+2/+1) shallow, about 0.13 eV from the conduction-band bottom by a hydrogen-like model; (+1/0) shallow, about 0.034 eV from the conduction-band bottom by a hydrogen-like model. A still larger cell might move the formation energy by up to as much again, either way.", "The level (+2/+1) is shallow: no deeper state of its electron was found by a search that began in PBEsol, and a hydrogen-like model with a calculated band mass of 0.2 free-electron masses binds it by roughly 0.13 eV. The level (+1/0) is shallow: no deeper state of its electron was found by a search that began in PBEsol, and a hydrogen-like model with a calculated band mass of 0.2 free-electron masses binds it by roughly 0.034 eV.", "At a charge of +2, it has 5 O at 1.93 to 2.18 Å, and one Zn atom has moved 0.9 Å away from it.", "From its element at 0 K, whatever else that would form, it costs 2.66 eV less.", "O₂ is taken as no richer than at 1000 K and 1 bar, and all else is at 0 K. With the Fermi level less than 0.89 eV above the valence-band top its energy is below zero, so it would form until it had pushed the Fermi level back.", "HSE06 often makes so wide a gap too narrow, by a few tenths of an eV or, in the widest, by over 2 eV, so levels may lie further from one edge or both than is given, and one just inside the true gap may be missed. The edges' error also passes into the formation energies of charged states, and of those with a shallow or localised carrier.", "The chemical potentials rest on energies at 0 K in r²SCAN, by our DFT code, of the elements, the host and any competing phases, each relaxed within its symmetry and searched for lower magnetic states in small cells. Those phases were picked from lists of known and predicted crystals by earlier calculations and learned potentials' estimates, so one may have been missed. Unmeasured cells that seem to be only the host with a little of the guest weren't counted."], "on HSE06": ["Our DFT code then relaxed the perfect cell and two of the defect's structures in HSE06, on the same lattice. The perfect cell's atoms moved by up to 0.01 Å, which gained 0.00 eV, and the defect's structures were given the same moves beforehand. The valence-band top and the gap of 2.54 eV are HSE06's by our DFT code for the crystal's own cell, whose atoms were relaxed likewise, but on a k-mesh and with its symmetry kept. That hardly changed the gap.", "At each structure's end our DFT code searched for a lower electronic state, with the net spin free. The atoms were held in that search, so it can miss a state that is lower only once they have moved. For the states that count it found none more than 0.03 eV lower.", "With r²SCAN, VASP also relaxed the states that are stable or nearly so in a larger supercell, of 140 atoms whose images lie 12.4 Å apart, and corrected them likewise. That changed their energies by −0.15 eV at +2. HSE06 wasn't run in that cell, and its energies at those charges are given the same changes. Any other charge takes the change of the nearest one that was repeated.", "As the Fermi level rises through the gap, the defect's charge goes from +2 to +1, then 0. (+2/+1) is shallow: no deeper state of its electron was found, and a hydrogen-like model with a calculated band mass of 0.2 free-electron masses binds it by roughly 0.13 eV. (+1/0) is shallow: no deeper state of its electron was found, and a hydrogen-like model with a calculated band mass of 0.2 free-electron masses binds it by roughly 0.034 eV. No negative state was found to be stable in the gap.", "Counting from the valence-band top, the study from r²SCAN's energies, in the same gap, has (+2/+1) shallow, about 0.13 eV from the conduction-band bottom by a hydrogen-like model; (+1/0) shallow, about 0.034 eV from the conduction-band bottom by a hydrogen-like model.", "At a charge of +2, it has 5 O at 1.93 to 2.19 Å, and one Zn atom has moved 0.9 Å away from it.", "In HSE06 some of the charge is in a band at a charge of +1, so that state is left out.", "The defect's own relaxation in HSE06 gained 0.02 eV at +2.", "These further numbers aren't settled. A state at a charge of +1 isn't counted, since some of the charge is in a band. If it is counted, then by HSE06's own states, at +2 and +1, (+2/+1) lies 0.08 eV inside the conduction band. The energy of so spread an electron depends on the cell. At its one k-point, the perfect crystal's lowest empty level lies 0.87 eV above the conduction-band bottom, and the electron gains up to 0.15 eV by exchange with itself.", "A shallow level's depth isn't the hybrid's own, since the model takes the mass and permittivity that the study in r²SCAN used. HSE06 often makes so wide a gap too narrow, by a few tenths of an eV or, in the widest, by over 2 eV, so levels may lie further from one edge or both than is given, and one just inside the true gap may be missed."], "on DD-RSH-CAM": ["Our DFT code then relaxed the perfect cell and two of the defect's structures in DD-RSH-CAM, on the same lattice. The perfect cell's atoms moved by up to 0.01 Å, which gained 0.01 eV, and the defect's structures were given the same moves beforehand. The valence-band top and the gap of 3.94 eV are DD-RSH-CAM's by our DFT code for the crystal's own cell, whose atoms were relaxed likewise, but on a k-mesh and with its symmetry kept. That hardly changed the gap. DD-RSH-CAM's share of exact exchange falls from 100% at short range to 23% at long range, which is the inverse of the crystal's electronic permittivity, and is half way between at 0.3 Å.", "At each structure's end our DFT code searched for a lower electronic state, with the net spin free. The atoms were held in that search, so it can miss a state that is lower only once they have moved. For the states that count it found none more than 0.03 eV lower.", "With r²SCAN, VASP also relaxed the states that are stable or nearly so in a larger supercell, of 140 atoms whose images lie 12.4 Å apart, and corrected them likewise. That changed their energies by −0.15 eV at +2. DD-RSH-CAM wasn't run in that cell, and its energies at those charges are given the same changes. Any other charge takes the change of the nearest one that was repeated.", "As the Fermi level rises through the gap, the defect's charge goes from +2 to +1, then 0. (+2/+1) is shallow: no deeper state of its electron was found, and a hydrogen-like model with a calculated band mass of 0.2 free-electron masses binds it by roughly 0.13 eV. (+1/0) is shallow: no deeper state of its electron was found, and a hydrogen-like model with a calculated band mass of 0.2 free-electron masses binds it by roughly 0.034 eV. No negative state was found to be stable in the gap.", "Counting from the valence-band top, the study from r²SCAN's energies, in HSE06's gap of 2.5 eV, has (+2/+1) shallow, about 0.13 eV from the conduction-band bottom by a hydrogen-like model; (+1/0) shallow, about 0.034 eV from the conduction-band bottom by a hydrogen-like model.", "At a charge of +2, it has 5 O at 1.91 to 2.18 Å, and one Zn atom has moved 0.9 Å away from it.", "In DD-RSH-CAM some of the charge is in a band at a charge of +1, so that state is left out.", "The defect's own relaxation in DD-RSH-CAM gained 0.05 eV at +2.", "These further numbers aren't settled. A state at a charge of +1 isn't counted, since some of the charge is in a band. If it is counted, then by DD-RSH-CAM's own states, at +2 and +1, (+2/+1) lies 0.20 eV below the conduction-band bottom. The energy of so spread an electron depends on the cell. At its one k-point, the perfect crystal's lowest empty level lies 0.88 eV above the conduction-band bottom, and the electron gains up to 0.43 eV by exchange with itself.", "A shallow level's depth isn't the hybrid's own, since the model takes the mass and permittivity that the study in r²SCAN used. In our tests on oxides of Zn, Cd or main-group metals, DD-RSH-CAM's gap was usually wider than the measured one, in nine of them by 0.7 eV on average. So this gap may be too wide, and levels may lie nearer one edge or both than is given."]}, "run_times": ["HSE06 single point, with a search for lower states, in our DFT code (72 atoms): 217 s on 8 vCPUs (AMD EPYC).", "HSE06 relaxation, with a search for lower states, in our DFT code, 3 runs (72 to 73 atoms): 137 to 1,071 s each on 8 vCPUs (AMD EPYC, Intel Xeon).", "HSE06 band edges of the host in our DFT code (4 atoms): 7 s on 16 vCPUs (AMD EPYC).", "HSE06 relaxation of the host's own cell in our DFT code (4 atoms): 24 s on 8 vCPUs (Intel Xeon).", "HSE06 band edges of the host in our DFT code (4 atoms): 31 s on 8 vCPUs (Intel Xeon).", "DD-RSH-CAM single point, with a search for lower states, in our DFT code (72 atoms): 311 s on 8 vCPUs (AMD EPYC).", "DD-RSH-CAM relaxation, with a search for lower states, in our DFT code, 3 runs (72 to 73 atoms): 222 to 1,258 s each on 8 vCPUs (AMD EPYC, Intel Xeon).", "DD-RSH-CAM band edges of the host in our DFT code (4 atoms): 9 s on 16 vCPUs (AMD EPYC).", "DD-RSH-CAM relaxation of the host's own cell in our DFT code (4 atoms): 46 s on 8 vCPUs (Intel Xeon).", "DD-RSH-CAM band edges of the host in our DFT code (4 atoms): 44 s on 8 vCPUs (Intel Xeon).", "HSE06 single point of a reference in our DFT code (2 atoms): 24 s on 8 vCPUs (AMD EPYC).", "r²SCAN single point, with a search for lower states, in our DFT code, 2 runs (72 to 73 atoms): 30 to 39 s each on 8 vCPUs (AMD EPYC).", "r²SCAN single point of a reference in our DFT code (2 atoms): 4 s on 8 vCPUs (AMD EPYC)."]}